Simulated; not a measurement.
{"formula": "Y6Ga2S3", "space_group": "C2/m", "property": "relaxed structure and formation energy", "method": {"name": "r²SCAN", "program": "dft", "known_error": "On compounds other than oxides and halides in our tests, it missed measured formation enthalpies by 0.06 eV per atom and volumes by 1.6% on average. Its competing phases and elements may have used any of our builds. Put on one zero, their energies agreed within 0.13 meV per atom in nine of ten, but about one magnetic run in fifty ended in another state."}, "notes": ["A learned potential took the relaxation's first steps, and DFT finished it. No distortion of lower symmetry was looked for, except any that an order of spins or orbitals brings, so the crystal may be unstable against one.", "The hull is built from a list of measured and predicted phases of these elements, in the same method. Most of those were relaxed by a learned potential and then loosely by DFT, which in a few left the potential's cell as it was.", "In our tests the cohesive energies of 22 transition metals missed by 0.4 eV per atom on average, and a compound carries its elements' errors in proportion.", "The states at the Fermi level are averaged over about 0.1 eV.", "A label such as Y1 counts that element's sites, in the structure's order.", "The formation energy is relative to hcp Y (ferromagnetic in r²SCAN, unlike the real metal; the moments lower that metal by about 40 meV per Y atom), α-Ga and orthorhombic S₈.", "Our list of phases has no other structure of this formula, so none was compared."], "values": {"formation_energy_eV_per_atom": -1.465, "energy_above_hull_meV_per_atom": 87, "cohesive_energy_eV_per_atom": 5.03, "band_gap_eV": 0.0, "states_at_fermi_level_per_eV_per_atom": 0.54, "unenhanced_sommerfeld_coefficient_mJ_per_K2_per_mol_of_atoms": 1.27, "density_g_per_cm3": 4.72, "volume_Å3_per_atom": 24.58, "magnetic_order": "none", "dimensions_of_bonding": 3, "is_polar": false, "nearest_neighbours_Å": {"Y–S": 2.79, "Y–Ga": 2.86}, "neighbours": {"Y1": "3 S at 2.79 Å and 2 Ga at 2.87 Å [YS₃, with angles of 89 and 90°]", "Y2": "3 S at 2.79 Å and 2 Ga at 2.86 and 2.87 Å [YS₃, with angles of 88 and 89°]", "Ga": "6 Y (2 at 2.86 and 4 at 2.87 Å) [octahedron, angles 86 to 95°]", "S1": "6 Y at 2.79 Å [SY₆ octahedron]", "S2": "6 Y at 2.79 Å [SY₆ octahedron]"}, "shortest_distances_of_other_pairs_Å": {"Y–Y": 3.89, "Ga–Ga": 3.89}, "lowest_mixture_of_other_formulas": [{"formula": "Y4GaS3", "space_group": "I4/mmm", "share_of_atoms": 0.727, "formation_energy_eV_per_atom": -1.93, "structure_is_from": "Alexandria"}, {"formula": "Y3Ga2", "space_group": "I4/mcm", "share_of_atoms": 0.227, "formation_energy_eV_per_atom": -0.653, "structure_is_from": "the Materials Project"}, {"formula": "Y", "share_of_atoms": 0.045}], "energy_above_that_mixture_meV_per_atom": 87}, "structure": {"cell": {"a": 6.774, "b": 11.726, "c": 7.175, "beta": 108.4}, "sites": [["Y", "4i", 0.2544, 0, 0.261], ["Y", "8j", 0.2486, 0.166, 0.7423], ["Ga", "4g", 0, 0.1661, 0], ["S", "2c", 0, 0, 0.5], ["S", "4h", 0, 0.3318, 0.5]], "relaxed_in": "r²SCAN", "before_relaxation": {"source": "a calculated one from the Alexandria database", "space_group": "C2/m", "cell": {"a": 6.751, "b": 11.713, "c": 7.229, "beta": 108.36}, "sites": [["Y", "4i", 0.2572, 0, 0.2662], ["Y", "8j", 0.2492, 0.1654, 0.7396], ["Ga", "4g", 0, 0.1653, 0], ["S", "2c", 0, 0, 0.5], ["S", "4h", 0, 0.3304, 0.5]]}}, "notes_on_the_results": {"notes": ["Through its 3 S, each Y shares edges with 3 Y, and corners with 9 Y (Y–S–Y 88 to 180°). That count leaves out Ga.", "No lower state came from starting with parallel spins. The first, coarse run had moments, which died in the relaxation."]}, "run_times": {"relaxation_and_ground_state": ["The learned potential PET-MAD, first guess at the structure, which DFT may not use (11 atoms): 11 s on 4 vCPUs (AMD EPYC).", "r²SCAN single point, 2 runs (11 atoms): 21 s (32 k-points, spin-polarised) and 28 s (135 k-points, light settings) on 4 vCPUs.", "r²SCAN single point, 3 runs (11 atoms): from 6 s (135 k-points, spin-polarised, light settings) to 13 s (360 k-points) on 16 vCPUs (AMD EPYC), summing to 27 s.", "r²SCAN relaxation, 2 runs (11 atoms, 160 k-points, spin-polarised, 6 steps): 26 to 28 s each on 16 vCPUs (AMD EPYC).", "r²SCAN single point with band energies (11 atoms, 180 k-points, bands at 244 k-points): 11 s on 16 vCPUs (AMD EPYC).", "Together these used 29 vCPU-minutes."]}}